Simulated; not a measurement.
{"formula": "BiTa7O19", "space_group": "P-6c2", "property": "orbital make-up of the electronic states", "method": {"name": "r²SCAN, with Löwdin's projections of the states", "program": "our DFT code", "known_error": "In our tests on 61 crystals, our DFT code and VASP agreed within 0.05 eV on a centre and 1 point on a share nine times in ten, but another choice of orbitals often changes a share by 10 to 60% of itself, and typically moves a centre by 0.1 eV, or by 0.3 for an early metal's d and 0.7 for a metal's p."}, "notes": ["Our DFT code projects the states on free atoms' orbitals, made orthogonal by Löwdin's method, and our own script averages over energy, so counts and shares are approximate.", "A shell's centre is the mean energy of the middle 80% of its filled states, over all its element's atoms, and its marks are the means around their 10% and 90% points. Its count includes its share of the bonds, so a formally empty shell has one too.", "What a shell has below the lowest energy that is counted, as in the 2s bands of N, O and F, is left out, so its count can be short.", "Energies are from the valence-band top, and states are counted down to −12 eV, or −17 for Bi 6s. A shell may have gaps between its marks, so its centre is a mean and needn't be a level. Weight in a distant band can pull a mark far out, and the centre too.", "The shares of the highest filled and the lowest empty state are means over any states that are degenerate with them. Those within 0.3 eV can differ, since a flatter band nearby can outweigh that state.", "The rest of the states lies in shells that aren't named, such as most elements' outer s, or in no orbital, as between the atoms. Most metals' empty p shells aren't projected on, so their neighbours' counts and shares take in part of that weight.", "These states are calculated without spin–orbit coupling, which would split Bi 6p and Ta 5d.", "The remaining notes are on the crystal's structure and ground state.", "With spin–orbit coupling a gap in r²SCAN is usually too narrow, so it needn't be nearer the real one than the gap without."], "caution": "The crystal's structure or ground state is in some doubt; see the notes after the results.", "structure": {"cell": {"a": 6.226, "c": 20.055}, "sites": [["Bi", "2a", 0, 0, 0], ["Ta", "2c", "1/3", "2/3", 0], ["Ta", "12l", 0.0265, 0.3341, 0.1564], ["O", "4g", 0, 0, 0.134], ["O", "4h", "1/3", "2/3", 0.1669], ["O", "6k", 0.0436, 0.2921, 0.25], ["O", "12l", 0.099, 0.3832, 0.0571], ["O", "12l", 0.4209, 0.0875, 0.6537]], "relaxed_in": "r²SCAN", "starting_structure": "a measured one from the Crystallography Open Database"}, "values": {"filled_shells": {"Bi 6s": {"electrons_per_atom": 1.9, "centre_eV": -7.93, "lower_mark_eV": -9.3, "upper_mark_eV": -0.7}, "Bi 6p": {"electrons_per_atom": 1.1, "centre_eV": -3.58, "lower_mark_eV": -5.4, "upper_mark_eV": -1.6}, "Ta 5d": {"electrons_per_atom": 2.3, "centre_eV": -3.87, "lower_mark_eV": -5.6, "upper_mark_eV": -1.6}, "O 2p": {"electrons_per_atom": 4.9, "centre_eV": -2.52, "lower_mark_eV": -5.2, "upper_mark_eV": -0.5}}, "shares_within_0.3_eV_of_the_valence_band_top_percent": {"O 2p": 93, "Bi 6s": 4, "Ta 5d": 2, "the rest": 2}, "shares_within_0.3_eV_of_the_conduction_band_bottom_percent": {"Ta 5d": 86, "O 2p": 6, "Bi 6p": 6, "the rest": 2}, "shares_of_the_highest_filled_state_percent": {"O 2p": 84, "Bi 6s": 12, "Ta 5d": 2, "the rest": 2}, "shares_of_the_lowest_empty_state_percent": {"Ta 5d": 88, "Bi 6p": 6, "O 2p": 4, "the rest": 2}}, "ground_state": {"method": "r²SCAN", "program": "our DFT code", "energy_above_hull_meV_per_atom": 0, "magnetic_order": "none"}, "notes_on_the_results": {"notes": ["The remaining notes are on the crystal's structure and ground state.", "The ground state's band edges weren't searched for again with spin–orbit coupling, so its gap with that may be too wide.", "Without spin–orbit coupling, a wide gap in r²SCAN of an oxide of Bi is typically within about 10% of the measured edge of absorption."]}, "run_times": {"this_property": ["Our DFT code, r²SCAN single point with density of states (54 atoms, 75 k-points, 363-point k-mesh for the density of states): 3.2 min on 16 vCPUs (AMD EPYC)."]}}